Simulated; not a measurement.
{"formula": "BaCa2CoF8", "space_group": "P2/m", "property": "relaxed structure and formation energy", "method": {"name": "r²SCAN+U (U = 2.3 eV on Co)", "program": "dft", "known_error": "On oxides and halides with a U in our tests, it missed measured formation enthalpies by 0.03 eV per atom and volumes by 1% on average. Its competing phases and elements may have used any of our builds. Put on one zero, their energies agreed within 0.13 meV per atom in nine of ten, but about one magnetic run in fifty ended in another state."}, "notes": ["A learned potential took the relaxation's first steps, and DFT finished it. No distortion of lower symmetry was looked for, except any that an order of spins or orbitals brings, so the crystal may be unstable against one.", "The hull is built from a list of measured and predicted phases of these elements, in the same method. Most of those were relaxed by a learned potential and then loosely by DFT, which in a few left the potential's cell as it was.", "The energies of the metals with a U, and of O₂, F₂ and Cl₂, each have a shift that is fitted to measured formation enthalpies.", "In our tests on fluorides of Cr and Co, the method favoured the metal's higher valence by about 0.2 eV per metal atom, which bears on the energy above the hull.", "A label such as F1 counts that element's sites, in the structure's order.", "The formation energy is relative to bcc Ba, fcc Ca, Co's fitted energy and F₂'s fitted energy.", "Our list of phases has no other structure of this formula, so none was compared.", "Its gap is called direct or indirect in the zone of the magnetic cell, which is twice as large as the crystal's primitive cell and folds its bands.", "In our tests on five chlorides and bromides, the gap in r²SCAN with a U was up to 1.5 eV too narrow. We have tested no fluoride, whose gap may be several eV too narrow.", "r²SCAN+U can choose the wrong magnetic order, or give one to a crystal that really has none."], "caution": "Some of these results are doubtful; see the notes after them.", "values": {"formation_energy_eV_per_atom": -3.674, "energy_above_hull_meV_per_atom": 102, "band_gap_eV": 4.49, "gap_is_direct": false, "least_direct_gap_eV": 4.5, "density_g_per_cm3": 4.16, "volume_Å3_per_atom": 14.25, "magnetic_order": "antiferromagnetic", "kind_of_order_is_decided_in_this_method": true, "net_moment_μB_per_formula_unit": 0.0, "dimensions_of_bonding": 3, "is_polar": false, "nearest_neighbours_Å": {"Co–F": 2.12, "Ca–F": 2.3, "Ba–F": 2.52}, "neighbours": {"Ba": "8 F (2 at 2.52, 2 at 2.58 and 4 at 2.61 Å) [BaF₈ cube]", "Ca": "8 F at 2.30 to 2.47 Å [CaF₈ cube]", "Co": "8 F (2 at 2.12, 4 at 2.15 and 2 at 2.69 Å)", "F1": "2 Ca at 2.40 Å and 2 Ba at 2.52 and 2.58 Å", "F2": "2 Co at 2.12 and 2.69 Å and 2 Ca at 2.30 Å", "F3": "1 Co at 2.15 Å, 2 Ca at 2.43 and 2.47 Å and 1 Ba at 2.61 Å"}, "shortest_distances_of_other_pairs_Å": {"Ca–Ca": 3.51, "Ca–Co": 3.73, "Ba–Co": 3.83, "Ba–Ca": 3.89}, "lowest_mixture_of_other_formulas": [{"formula": "CaF2", "space_group": "Fm-3m", "share_of_atoms": 0.5, "formation_energy_eV_per_atom": -4.259, "structure_is_from": "the Materials Project"}, {"formula": "Ba2Co3F10", "space_group": "C2/m", "share_of_atoms": 0.417, "formation_energy_eV_per_atom": -3.114, "structure_is_from": "Alexandria"}, {"formula": "BaF2", "space_group": "Fm-3m", "share_of_atoms": 0.083, "formation_energy_eV_per_atom": -4.197, "structure_is_from": "the Materials Project"}], "energy_above_that_mixture_meV_per_atom": 102}, "structure": {"cell": {"a": 4.071, "b": 7.652, "c": 5.507, "beta": 94.52}, "sites": [["Ba", "1a", 0, 0, 0], ["Ca", "2l", 0.5, 0.2705, 0.5], ["Co", "1b", 0, 0.5, 0], ["F", "2m", 0.4787, 0, 0.7197], ["F", "2n", 0.4419, 0.5, 0.2317], ["F", "4o", 0.0334, 0.2876, 0.747]], "relaxed_in": "r²SCAN+U (U = 2.3 eV on Co)", "before_relaxation": {"source": "a calculated one from the Alexandria database", "space_group": "P-1", "cell": {"a": 4.422, "b": 5.514, "c": 7.641, "alpha": 91.14, "beta": 93.1, "gamma": 91.63}, "sites": [["Ba", "1a", 0, 0, 0], ["Ca", "2i", 0.4535, 0.4845, 0.731], ["Co", "1b", 0, 0, 0.5], ["F", "2i", 0.0688, 0.7083, 0.2782], ["F", "2i", 0.1487, 0.8094, 0.7045], ["F", "2i", 0.3607, 0.2501, 0.4858], ["F", "2i", 0.4845, 0.271, 0.9959]]}}, "notes_on_the_results": {"notes": ["The crystal's relaxation moved far from the starting structure.", "The crystal's relaxation began in space group P-1 with 12 atoms in the primitive cell, and ended within 0.03 Å of the higher symmetry of space group P2/m.", "Through its 8 F, Ba shares edges with 2 Ba, 8 Ca and 2 Co. Through its 8 F, Ca shares edges with 4 Ba, 4 Ca and 4 Co. Through its 8 F, Co shares edges with 2 Ba, 8 Ca and 2 Co.", "Occupations of the d shells' natural orbitals, out of 1 for each spin, with U = 2.3 eV on Co: Co, majority 1.00 × 5 and minority 1.00 × 2, 0.08, 0.07, 0.03.", "The electrons with a U may settle in several states, and this is the lowest that a search found in this cell."]}, "run_times": {"relaxation_and_ground_state": ["The learned potential PET-OMat, first guess at the structure, which DFT may not use (12 atoms): 9 s on 4 vCPUs (Intel Xeon).", "r²SCAN+U single point, 9 runs (12 atoms): from 9 s (48 k-points, light settings) to 23 s (48 k-points, spin-polarised) on 4 vCPUs (AMD EPYC), summing to 2.0 min.", "r²SCAN+U single point, 14 runs (spin-polarised, light settings): from 7 s (24 atoms, 3×3×3 k-mesh) to 22 s (24 atoms, 72 k-points) on 16 vCPUs (AMD EPYC), summing to 2.8 min.", "r²SCAN+U search for the lowest filling of the orbitals, 2 runs (spin-polarised, light settings): 41 s (12 atoms, 18 k-points) and 54 s (24 atoms, 8 k-points) on 4 vCPUs (AMD EPYC).", "r²SCAN+U relaxation, 7 runs (spin-polarised): from 7 s (12 atoms, 48 k-points, 2 steps) to 39 s (24 atoms, 120 k-points, 2 steps) on 16 vCPUs (AMD EPYC), summing to 2.7 min.", "r²SCAN+U single point with band energies, 2 runs (24 atoms, 120 k-points, spin-polarised): 39 s (bands at 37 k-points) and 64 s (bands at 125 k-points) on 16 vCPUs (AMD EPYC).", "Together these used 2.2 vCPU-hours."]}}